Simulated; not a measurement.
{"fragment": "Hf(cyclo[CCHCHCHCH])Cp(NH)", "formula": "HfC10H10N", "abbreviations": {"Cp": "cyclopentadienyl, C5H5"}, "face": "HfN(100)", "about": "Part of a network of reactions for the thermal atomic layer deposition of HfN on itself. The slab was cut from the crystal at rev-vdW-DF2's lattice (a = 4.529 Å), and is 6.9 Å thick, with its lowest 50% of atoms held and Hf and N outermost. In rev-vdW-DF2 it had the lowest surface energy of 6 endings with the film's own formula, of 6 low-index faces that aren't polar, each in its smallest cell. In rev-vdW-DF2's tests of this slab with Cl, CO and an adatom, a finer k-mesh than the energies' moved an energy of adsorption by up to 0.02 eV (1.1%), a wider cell (where the site was the same) by 0.01 eV (0.6%), and more held layers by 0.07 eV (3.0%), where the percentages are of those energies' mean size. Its low work function can bring the program's warning of density in the vacuum, but 7.5 Å more vacuum moved the energies of NH₃, NH₂ and Br by at most 0.001 eV (0.1% of their binding). Vibrations are taken on a rigid slab, so by the reduced mass the stretch of a bond to one of its N, other than H's, can be a quarter or more too low.", "method": "Plane-wave PAW DFT. rev-vdW-DF2 made the structures and vibrations, from starts that learned potentials proposed, and r²SCAN+rVV10, optB88-vdW and RPBE are single points on those structures. optB88-vdW is close kin to rev-vdW-DF2, so their agreement shows little, and RPBE has no dispersion, so it binds large fragments too weakly. A star marks what is adsorbed. Each fragment is alone in its cell on a clean face, where a film that grows is crowded and rough. Energies are electronic, with no zero-point energy unless they say so. The slab is Hf60N60, with its lowest 60 atoms held, in a cell of 1.54 nm² by 25 Å, with a dipole correction. Its k-mesh is 2×2 shifted for structures and 3×3 shifted for energies, which are extrapolated from a Gaussian smearing of 0.2 eV. Each energy had a search for lower electronic states. rev-vdW-DF2's also tested for a magnet, and the other methods have spin only where it found one. Free molecules and solids were relaxed in rev-vdW-DF2 too, in cells and meshes of their own, and each method has one cutoff for them and the slab. Atoms count as bonded within 1.22 times the sum of their covalent radii plus 0.1 Å, and hollows of different stacking aren't told apart. Wavenumbers are with the slab held still, so by the reduced mass the stretch of a bond to one of its atoms is too low, by up to about half where that atom is much the lighter.", "search": "The learned potential PET-MAD relaxed 112 starts, which were made by docking it at random sites. It then tried 96 changes to the lowest. Another learned potential relaxed 144 more starts. DFT relaxed 4 of the proposed structures.", "known_errors": ["Against 9 binding energies of H, O and small molecules on Ru, Rh and Ir, derived from measurements, the mean absolute error was 0.33 eV (29% of the mean size) in rev-vdW-DF2, 0.49 (43%) in r²SCAN+rVV10, 0.33 (29%) in optB88-vdW and 0.29 (25%) in RPBE. In rev-vdW-DF2, all of them were too strong. RPBE's error is mostly that of NH₃ and two alkanes, which it binds too weakly or not at all. In rev-vdW-DF2, 7 differences between them of over 0.2 eV (0.61 on average) were 25% off, and 100% had the right sign. So rev-vdW-DF2 missed our pass mark (0.2 eV and 25%, with differences under 50% off and 85% right in sign). Trends between faces are barely tested. No measured case had a halogen, a precursor or a large ligand, or was on Mo or a compound.", "In all 26 whole reactions that were checked against tabulated enthalpies (of metal halides, carbonyls and RuO₄), all four methods put the way from the gaseous precursor to the film too far uphill, by a mean 1.6 to 1.9 eV a molecule (47% to 57% of the mean size). Their spread doesn't show this error, and how it's shared among the steps is unknown.", "A random 75 early fragments were searched again, about three times as hard and from another seed. In rev-vdW-DF2 that found a state over 0.1 eV lower (3% of a mean formation energy) in 6 of them, by at most 0.8 eV. The larger ones among them had had about 50 to 65 starts on PET-MAD, where later ones have 112."], "first_starts_that_became_something_else_on_PET-MAD": {"Hf([CH]1[CH][CH][C]([CH]2[CH][CH][CH][CH]2)[CH]1)(NH)*": 4, "Hf(cyclo[CCHCHCHCH])2(NH2)*": 1, "HfH(cyclo[CCHCHCHCH])2(NH)*": 1, "Hf(cyclo[C(NH)CHCHCHCH])(Cp)*": 1}, "formation_energy_eV": {"reaction": "Hf(solid) + 10 CH4(g) + NH3(g) → Hf(cyclo[CCHCHCHCH])Cp(NH)* + 16.5 H2(g)", "rev-vdW-DF2": 6.75, "r²SCAN+rVV10": 7.51, "optB88-vdW": 6.3, "RPBE": 10.13, "range": "3.83 eV, 50% of their mean size (1.21 eV without RPBE)", "signs": "agree"}, "in_rev-vdW-DF2": {"bonded": "Hf to 4 Hf and 1 N; C to 1 Hf; N to 1 Hf", "bonds_to_the_slab_Å": {"Hf1–N(s)": [2.2], "Hf1–Hf(s)": [3.06, 3.1, 3.33, 3.51], "C12–Hf(s)": [2.36], "N21–Hf(s)": [2.11]}, "own_bonds_Å": {"Hf1–C2": 2.5, "Hf1–C4": 2.5, "C2–C4": 1.42, "Hf1–C6": 2.52, "C4–C6": 1.44, "Hf1–C8": 2.55, "C6–C8": 1.42, "Hf1–C10": 2.54, "C2–C10": 1.42, "C8–C10": 1.42, "Hf1–C12": 2.31, "C12–C13": 1.46, "C13–C15": 1.42, "C15–C17": 1.42, "C12–C19": 1.46, "C17–C19": 1.42, "Hf1–N21": 2.01}, "bader_charge_e": -1.1, "bader_charges_e": {"Hf1": 1.91, "C2": -0.15, "C4": -0.2, "C6": -0.24, "C8": -0.13, "C10": -0.14, "C12": -0.64, "C13": -0.17, "C15": -0.13, "C17": -0.12, "C19": -0.18, "N21": -1.45}, "work_function_eV": {"clean": 2.87, "with_it": 3.07}, "d_band_centre_of_the_bonded_atoms_when_clean_eV": 1.44, "largest_move_of_a_slab_atom_Å": 0.26, "wavenumbers_cm-1": "49 63 71 74 76 95 136 150 166 202 216 224 267 268 283 323 429 466 592 593 600 601 635 637 704 721 748 760 768 800 812 815 825 827 834 852 869 972 987 989 1013 1035 1036 1050 1086 1101 1111 1228 1239 1317 1330 1346 1382 1384 1407 1410 3029 3039 3063 3082 3098 3099 3129 3142 3153 3431", "poses_and_their_eV_above_it_on_the_structures_mesh": [["Hf to 4 Hf and 1 N; C to 1 Hf; N to 1 Hf", 0.0], ["Hf to 4 Hf and 1 N; C to 1 Hf (×5); N to 1 Hf", 0.17], ["Hf to 4 Hf and 1 N; C to 1 Hf (×2); H to 1 Hf; N to 1 Hf", 0.68]], "structure_Å": "Hf1 0.00 0.00 2.24; C2 1.14 -1.17 4.13; H3 2.09 -0.76 4.48; C4 0.98 -2.13 3.10; H5 1.77 -2.68 2.59; C6 -0.43 -2.38 2.96; H7 -0.89 -3.19 2.38; C8 -1.11 -1.57 3.91; H9 -2.18 -1.52 4.06; C10 -0.14 -0.83 4.63; H11 -0.36 -0.10 5.41; C12 -2.02 1.12 2.28; C13 -2.15 2.56 2.45; H14 -1.29 3.23 2.52; C15 -3.49 2.91 2.75; H16 -3.85 3.90 3.03; C17 -4.26 1.72 2.74; H18 -5.31 1.63 3.02; C19 -3.39 0.65 2.44; H20 -3.66 -0.41 2.51; N21 1.26 1.56 2.22; H22 1.80 2.05 2.93; Hf(s) -1.77 0.97 -0.06; Hf(s) 1.42 1.76 0.12; Hf(s) -0.95 -2.19 -0.09; Hf(s) 2.21 -1.40 -0.10; N(s) 0.23 -0.19 0.06"}, "run_times": ["a search for a fragment's poses with the learned potential PET-MAD (142 atoms): 1,352 s on 16 vCPUs (AMD EPYC).", "relaxations with a learned potential, and not DFT (142 atoms): 40 s on one shared H100.", "rev-vdW-DF2 relaxation of a slab, 5 runs (120 to 142 atoms): 125 to 1,207 s each on 16 vCPUs (AMD EPYC, Intel Xeon).", "a run of the DFT code that needed more memory, 2 runs (120 to 142 atoms): 314 to 1,107 s each on 16 vCPUs (AMD EPYC, Intel Xeon).", "rev-vdW-DF2 single point on a slab, with a search for lower electronic states, 2 runs (120 to 142 atoms): 563 to 928 s each on 32 vCPUs (AMD EPYC).", "r²SCAN+rVV10 single point on a slab, with a search for lower electronic states, 2 runs (120 to 142 atoms): 899 to 1,095 s each on 16 vCPUs (Intel Xeon).", "optB88-vdW single point on a slab, with a search for lower electronic states, 2 runs (120 to 142 atoms): 192 to 219 s each on 16 vCPUs (AMD EPYC).", "RPBE single point on a slab, with a search for lower electronic states, 2 runs (120 to 142 atoms): 162 to 299 s each on 16 vCPUs (AMD EPYC, Intel Xeon).", "rev-vdW-DF2 single point on a slab, with a search for lower electronic states (120 atoms): 70 s on 16 vCPUs (AMD EPYC).", "rev-vdW-DF2 force constants of an adsorbate by finite differences in the DFT code, 4 runs (142 atoms): 1,404 to 2,582 s each on 16 vCPUs (AMD EPYC, Intel Xeon)."]}